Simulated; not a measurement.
{"formula": "AuNpO5", "space_group": "C2/m", "property": "relaxed structure and formation energy", "method": {"name": "r²SCAN", "program": "dft", "known_error": "On compounds of Pa to Cm in our tests, with or without rVV10, it missed over 50 measured formation enthalpies by 0.07 to 0.08 eV per atom and 147 volumes by 2.2% on average."}, "notes": ["A learned potential took the relaxation's first steps, and DFT finished it. No distortion of lower symmetry was looked for, except any that an order of spins or orbitals brings, so the crystal may be unstable against one.", "The values with spin–orbit coupling rest on a further run, with no atom moved. All the others leave it out. With Pa to Cm we haven't tested the coupling's effect on the formation energy against measurement, and it can differ much between functionals and between programs.", "The hull is built from a list of measured and predicted phases of these elements, in the same method. Most of those were relaxed by a learned potential and then loosely by DFT, which in a few left the potential's cell as it was.", "In our tests the cohesive energies of 22 transition metals missed by 0.4 eV per atom on average, and a compound carries its elements' errors in proportion.", "In our tests the cohesive energies of Th to Cm missed by up to 1 eV per atom.", "A label such as O1 counts that element's sites, in the structure's order.", "The formation energy is relative to fcc Au, α-Np and O₂ molecules.", "Our list of phases has no other structure of this formula, so none was compared.", "Neptunium has no stable isotope, so this crystal is radioactive.", "Where empty 5f levels set the gap, that in r²SCAN can be far narrower than a hybrid functional's, and we haven't tested it against measurement.", "With spin–orbit coupling a gap in r²SCAN is usually too narrow, so it needn't be nearer the real one than the gap without."], "values": {"formation_energy_eV_per_atom": -1.601, "energy_above_hull_meV_per_atom": 151, "cohesive_energy_eV_per_atom": 4.74, "band_gap_eV": 0.71, "gap_is_direct": false, "least_direct_gap_eV": 0.78, "density_g_per_cm3": 7.74, "volume_Å3_per_atom": 15.76, "magnetic_order": "none", "formation_energy_with_spin_orbit_eV_per_atom": -1.676, "band_gap_with_spin_orbit_eV": 0.52, "least_direct_gap_with_spin_orbit_eV": 0.57, "dimensions_of_bonding": 3, "is_polar": false, "nearest_neighbours_Å": {"Au–O": 1.95, "Np–O": 1.96}, "neighbours": {"Au": "4 O (2 at 1.95 and 2 at 1.97 Å) [AuO₄ square]", "Np": "6 O (2 at 1.96, 2 at 1.99 and 2 at 2.07 Å) [NpO₆ octahedron]", "O1": "2 Np at 2.07 Å (180° apart)", "O2": "1 Au at 1.95 Å and 1 Np at 1.96 Å", "O3": "1 Au at 1.97 Å and 1 Np at 1.99 Å"}, "shortest_distances_of_other_pairs_Å": {"Au–Np": 3.66}, "lowest_mixture_of_other_formulas": [{"formula": "NpO3", "space_group": "I4/mcm", "share_of_atoms": 0.571, "formation_energy_eV_per_atom": -2.971, "structure_is_by_analogy": true}, {"formula": "Au2O3", "space_group": "Fdd2", "share_of_atoms": 0.357, "formation_energy_eV_per_atom": -0.144, "structure_is_from": "the Materials Project"}, {"formula": "O2", "space_group": "C2/m", "share_of_atoms": 0.071, "formation_energy_eV_per_atom": -0.028, "structure_is_from": "the Materials Project"}], "energy_above_that_mixture_meV_per_atom": 151}, "structure": {"cell": {"a": 7.314, "b": 7.823, "c": 4.136, "beta": 111.16}, "sites": [["Au", "2a", 0, 0, 0], ["Np", "2b", 0, 0.5, 0], ["O", "2d", 0, 0.5, 0.5], ["O", "4g", 0, 0.2497, 0], ["O", "4i", 0.2089, 0, 0.8051]], "relaxed_in": "r²SCAN", "before_relaxation": {"source": "a calculated one from the Alexandria database", "space_group": "C2/m", "cell": {"a": 7.493, "b": 7.913, "c": 4.163, "beta": 109.47}, "sites": [["Au", "2a", 0, 0, 0], ["Np", "2b", 0, 0.5, 0], ["O", "2d", 0, 0.5, 0.5], ["O", "4g", 0, 0.251, 0], ["O", "4i", 0.217, 0, 0.8221]]}}, "notes_on_the_results": {"notes": ["Through its 4 O, Au shares corners with 4 Np. Through its 6 O, Np shares corners with 4 Au and 2 Np (Np–O–Np 180°).", "No moments survive from a start with parallel spins.", "The band gap is indirect, from the zone-boundary point k = (1, 0, −0.5) to the zone-boundary point k = (0.5, 0.5, −0.5). The least direct gap lies at the zone-boundary point k = (1, 0, −0.5). Here k is in the reciprocal axes of the conventional cell.", "Spin–orbit coupling changes the gap by at most a third, and on average narrows the direct gaps by under a third of the least one, so the bands are taken not to be inverted by it."]}, "run_times": {"relaxation_and_ground_state": ["The learned potential PET-OMat, first guess at the structure, which DFT may not use (7 atoms): 9 s on 4 vCPUs (AMD EPYC).", "r²SCAN single point, 4 runs (7 atoms): from 19 s (120 k-points) to 49 s (350 k-points) on 4 vCPUs (Intel Xeon), summing to 2.4 min.", "r²SCAN single point (7 atoms, 75 k-points, spin-polarised): 30 s on 16 vCPUs (Intel Xeon).", "r²SCAN relaxation, 2 runs (7 atoms, 175 k-points): 34 s (2 steps) and 77 s (8 steps) on 4 vCPUs (Intel Xeon).", "r²SCAN single point with band energies (7 atoms, 192 k-points, bands at 330 k-points): 9 s on 16 vCPUs (Intel Xeon).", "r²SCAN single point with band energies (7 atoms, 192 k-points, bands at 54 k-points): 30 s on 4 vCPUs (Intel Xeon).", "r²SCAN+SOC single point with band energies, 2 runs (7 atoms, 120 k-points): 33 s (bands at 10 k-points) and 97 s (with a search for the band edges over many further k-points) on 16 vCPUs (Intel Xeon).", "Together these used 65 vCPU-minutes."]}}